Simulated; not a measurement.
{"formula": "Rb2YScTe4", "space_group": "P2/m", "property": "point defect", "of": {"defect": "Sc on Y's site"}, "method": {"name": "r²SCAN+rVV10 supercell at one k-point, searched from several starting structures in PBEsol, corrected for its size, and set against HSE06's band edges", "program": "VASP 6.6.1, with our DFT code for the band edges and the permittivity, and pydefect 0.10.1 for the correction"}, "notes": ["Charges from +2 to −2 were calculated, in a supercell of 48 atoms whose images lie 9.8 Å apart. There, at one mean-value k-point, away from Γ, VASP relaxed 15 defect structures with PBEsol, and then, with r²SCAN+rVV10, the best at each charge that the defect held. A relaxation stops, often at its first step in the second functional, once it is predicted to gain under 4 meV more in the first or 8 meV in the second, and that gain is counted. One that runs out of steps may have up to 50 meV left. The size correction (after Kumagai and Oba) uses a static permittivity of 7.7 to 15.2 by axis.", "Where Sc has a partly filled d or f shell, its levels are less sure, since r²SCAN misplaces such a shell.", "An electron that might trap itself beside it wasn't sought. Only the nearest neighbours are listed, so longer bonds may be left out.", "The remaining notes are on the crystal's structure and ground state.", "The gap in r²SCAN+rVV10 is typically 20 to 30% too narrow, by our tests.", "With spin–orbit coupling a gap in r²SCAN+rVV10 is usually too narrow, so it needn't be nearer the real one than the gap without."], "values": {"host_band_gap_eV": 1.76, "stable_charges": [0], "transition_levels": [], "formation_energy_with_fermi_level_at_valence_band_top_eV": {"0": -0.04}, "formation_energy_with_fermi_level_in_mid_gap_eV": -0.04}, "structure": {"cell": {"a": 7.622, "b": 4.396, "c": 8.789, "beta": 106.77}, "sites": [["Rb", "1a", 0, 0, 0], ["Rb", "1e", 0.5, 0.5, 0], ["Y", "1f", 0, 0.5, 0.5], ["Sc", "1g", 0.5, 0, 0.5], ["Te", "2m", 0.2433, 0, 0.6993], ["Te", "2n", 0.2786, 0.5, 0.306]], "relaxed_in": "r²SCAN+rVV10", "starting_structure": "a calculated one from the Alexandria database"}, "ground_state": {"method": "r²SCAN+rVV10", "program": "our DFT code", "energy_above_hull_meV_per_atom": 8, "magnetic_order": "none"}, "notes_on_the_results": {"notes": ["Aligned by the mean electrostatic potential, HSE06's valence-band top lies 0.20 eV below r²SCAN+rVV10's, and its conduction-band bottom 0.25 eV above r²SCAN+rVV10's, whose gap is 1.31 eV with the supercell's settings. These values leave out spin–orbit coupling, which narrows the ground state's gap by 0.29 eV. Unless it is said below, a deep level stays put while those edges move, so its depth changes by that edge's shift.", "The defect is neutral at every Fermi level, with no level in the gap.", "At a charge of 0, it has 6 Te at 2.97 Å, where Y had 6 Te at 3.08 Å.", "These energies put the crystal 8 meV per atom above its competing phases of other formulas, which is within the functional's error, so it is taken as level with them, which narrows the chemical potentials' range or fixes them.", "When neutral it costs about nothing, so it mixes freely with the host."], "on_the_method": {"known_error": "This sort of defect wasn't checked systematically, but donors' levels deeper than 0.1 eV were 0.4 eV from measured ones on average, and anion vacancies' 0.6 eV; formation energies were 0.5 eV off for Schottky and Frenkel pairs, nearly all in halides, and a like calculation of neutral oxygen vacancies was 0.8 eV off."}}, "run_times": {"this_property": ["Our DFT code, r²SCAN single point, 2 runs (8 atoms): 12 s (36 k-points) and 16 s (140 k-points) on 4 vCPUs (Intel Xeon).", "Our DFT code, r²SCAN single point with band energies (8 atoms, 36 k-points, bands at 96 k-points): 5 s on 16 vCPUs (AMD EPYC).", "Our DFT code, r²SCAN single point with band energies, 2 runs (8 atoms): 12 s (36 k-points, bands at 21 k-points) and 15 s (72 k-points, bands at 4 k-points) on 4 vCPUs (Intel Xeon).", "Our DFT code, HSE06 single point with band energies (8 atoms, 48 k-points, bands at 2 k-points): 2.4 min on 16 vCPUs (Intel Xeon).", "Our DFT code, r²SCAN DFPT Γ-point phonons, permittivity and Born charges with their ground state (8 atoms, 80 k-points, further k-points of its own for the field's response): 43 s on 16 vCPUs (AMD EPYC).", "pydefect, finite-size charge corrections, 14 runs: 2 to 8 s each on 4 vCPUs (AMD EPYC), summing to 41 s.", "Its runs, timed or not, include those on the perfect crystal, and any on an element, but not those behind its hull of competing phases."]}}